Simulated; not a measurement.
{"formula": "SrAl2O4", "space_group": "P2_1", "property": "the gap in a hybrid whose exact exchange follows the crystal's screening at every distance", "method": {"name": "a range-separated dielectric-dependent hybrid, starting from the crystal as relaxed in r²SCAN", "program": "dft", "run_in": "DD-RSH-CAM with spin–orbit coupling", "in_general": "DD-RSH-CAM (Chen et al., 2018, Phys. Rev. Materials 2, 073803) has full exact exchange at short range, and at long range a share 1/ε∞, by r²SCAN. Elements beyond Ni bring spin–orbit coupling, except beside some lanthanides. Zero-point motion is omitted. On 37 semiconductors without O or Cu, at measured cells, its mean error was 0.16 eV, and plain HSE06's 0.22. Many oxides' gaps are 0.5 to 1 eV too wide. The DFT code gives the permittivity, the screening and the levels. Our own scripts fit the range, and find the band edges, taking levels between the k-mesh's points from a like hybrid of shorter range."}, "notes": ["The DFT code calculated the crystal as relaxed in r²SCAN, with no atom moved, and made its orbitals self-consistent in the dielectric-dependent hybrid DD-RSH-CAM. Here its share of exact exchange falls from 100% at short range to 36.3% at long range, and the rest is PBE's. The share is half way down when two electrons are 0.35 Å apart."], "values": {"band_gap_by_DD-RSH-CAM_in_eV": 8.29, "excess_of_the_least_direct_gap_over_the_band_gap_by_DD-RSH-CAM_in_eV": 0.09, "electronic_permittivity_by_r²SCAN": 2.75, "inverse_range_of_the_screening_in_Å⁻¹": 1.37}, "structure": {"cell": {"a": 5.164, "b": 8.808, "c": 8.445, "beta": 93.5}, "sites": [["Sr", "2a", 0.199, 0, 0.0303], ["Sr", "2a", 0.2516, 0.9929, 0.4898], ["Al", "2a", 0.2, 0.323, 0.32], ["Al", "2a", 0.2222, 0.3247, 0.7082], ["Al", "2a", 0.2713, 0.6547, 0.2], ["Al", "2a", 0.2883, 0.662, 0.8099], ["O", "2a", 0.0623, 0.1985, 0.8287], ["O", "2a", 0.0979, 0.8276, 0.7941], ["O", "2a", 0.1016, 0.5093, 0.7322], ["O", "2a", 0.1181, 0.275, 0.5131], ["O", "2a", 0.3439, 0.5027, 0.3282], ["O", "2a", 0.3541, 0.6064, 0.0082], ["O", "2a", 0.4083, 0.1769, 0.2687], ["O", "2a", 0.4369, 0.8218, 0.2639]], "relaxed_in": "r²SCAN", "starting_structure": "a measured one from the Crystallography Open Database"}, "notes_on_the_results": {"notes": ["The share at long range is the inverse of the electronic permittivity, which by perturbation theory in r²SCAN is 2.75, the mean of the principal values 2.74, 2.76 and 2.77.", "The inverse range, μ = 1.37 Å⁻¹, is fitted to the screening, as calculated at 1604 wavevectors in the random-phase approximation on r²SCAN's bands.", "Band gap in DD-RSH-CAM, with spin–orbit coupling: 8.29 eV, indirect, from the zone-boundary point k = (0.5, 0, 0) to Γ. The least direct gap is 8.38 eV, at Γ. Without the coupling the band gap is the same. The change that the coupling makes was found on a coarser k-mesh. Here k is in the reciprocal axes of the conventional cell."]}, "run_times": {"this_calculation": ["r²SCAN DFPT permittivity and Born charges with their ground state (28 atoms, 24 k-points, further k-points of its own for the field's response): 24 s on 16 vCPUs (AMD EPYC).", "RPA@r²SCAN dielectric matrix at one q-point with its ground state (28 atoms, 2 k-points, 1,599 empty bands, 150 eV screening cutoff): 50 s on 16 vCPUs (AMD EPYC).", "DD-RSH-CAM single point, 2 runs (28 atoms): 1.7 min (16 k-points) and 1.8 min (12 k-points) on 16 vCPUs.", "DD-RSH-CAM's screened stand-in single point with band energies, 2 runs (28 atoms): 97 s (12 k-points, bands at 6 k-points) and 2.8 min (16 k-points, bands at 4 k-points) on 16 vCPUs (AMD EPYC).", "r²SCAN+SOC single point with band energies (28 atoms, 16 k-points, with a search for the band edges over many further k-points): 51 s on 16 vCPUs (Intel Xeon).", "DD-RSH-CAM+SOC single point (28 atoms, 12 k-points): 8.5 min on 16 vCPUs (AMD EPYC).", "DD-RSH-CAM's screened stand-in+SOC single point with band energies (28 atoms, 12 k-points, bands at 1 k-point): 9.0 min on 32 vCPUs (AMD EPYC).", "Together these used 9.7 vCPU-hours."]}}